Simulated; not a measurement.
{"formula": "VMn6Ge", "space_group": "P4/mmm", "property": "magnetic ground state among collinear orders", "method": {"name": "r²SCAN", "program": "dft", "known_error": "On metals of V to Ni other than oxides and halides in our tests, it told rightly whether a magnet has a net moment or is an antiferromagnet in 82 of 96, made strong magnets' net moments 14% too large on average, and gave moments to 13 of 22 that have no magnetic order. Its competing phases and elements may have used any of our builds. Put on one zero, their energies agreed within 0.13 meV per atom in nine of ten, but about one magnetic run in fifty ended in another state."}, "notes": ["The moments are spins alone, and a site's is that within a sphere whose radius is about 0.4 of its atom's shortest bond.", "A label such as Mn1 counts that element's sites, in the structure's order.", "Moments that are too large can reverse the polarisation's sign, as they do in iron.", "In our tests r²SCAN made most magnetic metals' net moments too large, a few by over half. A weak moment can be several times too large, and even a large one may not be real.", "r²SCAN's large moments on Mn made several metals' volumes over 5% too large in our tests."], "caution": "Some of these results are doubtful; see the notes after them.", "values": {"magnetic_order": "ferrimagnetic", "kind_of_order_is_decided_in_this_method": true, "net_moment_μB_per_formula_unit": 4.08, "magnetisation_T": 0.41, "site_moments_μB": {"V": -2.13, "Mn1": -3.92, "Mn2": -3.64, "Mn3": 3.55, "Ge": -0.14}, "spin_polarisation_at_fermi_level_percent": -25, "list_of_orders": [{"order": "the ground state's order (spins opposed in all of the Mn3–V pairs at 2.63 Å, all of the Mn2–Mn3 pairs at 2.63 Å and all of the Mn1–Mn3 pairs at 2.68 Å)", "energy_meV_per_magnetic_atom": -144}, {"order": "spins opposed in all of the Mn3–V pairs at 2.63 Å, none of the Mn2–Mn3 pairs at 2.63 Å and all of the Mn1–Mn3 pairs at 2.68 Å", "energy_meV_per_magnetic_atom": -79}, {"order": "spins opposed in all of the Mn3–V pairs at 2.63 Å, all of the Mn2–Mn3 pairs at 2.63 Å and none of the Mn1–Mn3 pairs at 2.68 Å", "energy_meV_per_magnetic_atom": -62}, {"order": "Mn opposed to V (spins opposed in all of the Mn3–V pairs at 2.63 Å, none of the Mn2–Mn3 pairs at 2.63 Å and none of the Mn1–Mn3 pairs at 2.68 Å)", "energy_meV_per_magnetic_atom": 0}]}, "structure": {"cell": {"a": 4.289, "c": 6.269}, "sites": [["V", "1a", 0, 0, 0], ["Mn", "1b", 0, 0, 0.5], ["Mn", "1c", 0.5, 0.5, 0], ["Mn", "4i", 0, 0.5, 0.2425], ["Ge", "1d", 0.5, 0.5, 0.5]], "relaxed_in": "r²SCAN", "starting_structure": "a calculated one from the Open Quantum Materials Database"}, "ground_state": {"method": "r²SCAN", "program": "dft", "energy_above_hull_meV_per_atom": 36}, "notes_on_the_results": {"notes": ["By their coarse meshes of k-points, the list's energies can be several meV off.", "The polarisation is averaged over about 0.1 eV, and is negative since it favours the minority spin.", "Spins are opposed in all of the Mn2–Mn3 pairs at 2.63 Å and in all of the Mn3–V pairs at 2.63 Å.", "This is the lowest state found from 53 collinear starts. The list's distances and energies, per V or Mn atom, are from rougher runs with fewer k-points, on one structure close to the final one. With the two compared states relaxed and with the full k-points, this state lies 28 meV per V or Mn atom below the state that parallel spins led to. Some spins of a parallel start turned over by themselves, so there is no relaxed parallel state to compare with. The list leaves out further states, from +135 up."]}}